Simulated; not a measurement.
{"formula": "C14H10O4Sn", "space_group": "P-1", "property": "electric field gradients and quadrupole couplings", "method": {"name": "r²SCAN+rVV10", "program": "dft", "known_error": "In our tests on 74 crystals, 83 quadrupole couplings of various elements lay typically 10% from the measured ones, and within 25% four times in five, though small ones can be far off."}, "notes": ["The gradients are for atoms at rest. Vzz is the tensor's principal value of largest size. A coupling is the size of eQVzz/h, for the isotope's tabulated quadrupole moment Q (Stone, IAEA, INDC(NDS)-0833, 2021). A site's number counts its element's sites in the structure's order.", "Spin–orbit coupling is left out, which can move the gradients at and beside Sn. In our tests it moved some heavy elements' by next to nothing, and Bi's in Bi₂Se₃ by over half.", "Our tests had no ²H. Where water or a CH₃, NH₃ or NH₄ group turns, a measured coupling is an average, and can be far smaller.", "The remaining notes are on the crystal's structure and ground state.", "In a crystal of molecules, the gap in r²SCAN+rVV10 was typically 35 to 45% narrower than by G₀W₀ in our tests."], "caution": "Some of these results are doubtful; see the notes after them.", "structure": {"cell": {"a": 7.422, "b": 7.412, "c": 11.767, "alpha": 78.84, "beta": 85.41, "gamma": 74.39}, "sites": [["Sn", "2i", 0.0998, 0.0662, 0.2827], ["H", "2i", 0.0603, 0.2973, 0.543], ["H", "2i", 0.0871, 0.5077, 0.1712], ["H", "2i", 0.1314, 0.4783, 0.3661], ["H", "2i", 0.2027, 0.3723, 0.0106], ["H", "2i", 0.2602, 0.117, 0.6882], ["H", "2i", 0.281, 0.6473, 0.6314], ["H", "2i", 0.3513, 0.4974, 0.8424], ["H", "2i", 0.3616, 0.0323, 0.9094], ["H", "2i", 0.4267, 0.7944, 0.8014], ["H", "2i", 0.425, 0.4997, 0.2903], ["C", "2i", 0.1522, 0.5944, 0.1038], ["C", "2i", 0.1517, 0.7698, 0.1317], ["C", "2i", 0.2072, 0.292, 0.5247], ["C", "2i", 0.2201, 0.5143, 0.0064], ["C", "2i", 0.2207, 0.9214, 0.0562], ["C", "2i", 0.2486, 0.3952, 0.419], ["C", "2i", 0.3085, 0.5882, 0.9072], ["C", "2i", 0.313, 0.9073, 0.9475], ["C", "2i", 0.3268, 0.1809, 0.611], ["C", "2i", 0.3482, 0.8011, 0.4735], ["C", "2i", 0.3512, 0.7636, 0.8827], ["C", "2i", 0.4006, 0.6785, 0.5797], ["C", "2i", 0.425, 0.4075, 0.3743], ["C", "2i", 0.4779, 0.8654, 0.3837], ["O", "2i", 0.0839, 0.8052, 0.2323], ["O", "2i", 0.1744, 0.8625, 0.4505], ["O", "2i", 0.1952, 0.0759, 0.0955], ["O", "2i", 0.4013, 0.9747, 0.2913]], "relaxed_in": "r²SCAN+rVV10", "starting_structure": "a measured one from the Crystallography Open Database"}, "values": {"sites": {"Sn": {"Vzz_1e21_V_per_m2": -27.3, "asymmetry": 0.55}, "H1": {"Vzz_1e21_V_per_m2": 2.71, "asymmetry": 0.07, "isotope": "2H", "quadrupole_coupling_size_MHz": 0.188, "highest_NQR_line_MHz": 0.144}, "H2": {"Vzz_1e21_V_per_m2": 2.8, "asymmetry": 0.07, "isotope": "2H", "quadrupole_coupling_size_MHz": 0.194, "highest_NQR_line_MHz": 0.149}, "H3": {"Vzz_1e21_V_per_m2": 2.84, "asymmetry": 0.08, "isotope": "2H", "quadrupole_coupling_size_MHz": 0.196, "highest_NQR_line_MHz": 0.151}, "H4": {"Vzz_1e21_V_per_m2": 2.66, "asymmetry": 0.07, "isotope": "2H", "quadrupole_coupling_size_MHz": 0.184, "highest_NQR_line_MHz": 0.141}, "H5": {"Vzz_1e21_V_per_m2": 2.8, "asymmetry": 0.07, "isotope": "2H", "quadrupole_coupling_size_MHz": 0.193, "highest_NQR_line_MHz": 0.149}, "H6": {"Vzz_1e21_V_per_m2": 2.81, "asymmetry": 0.08, "isotope": "2H", "quadrupole_coupling_size_MHz": 0.194, "highest_NQR_line_MHz": 0.149}, "H7": {"Vzz_1e21_V_per_m2": 2.88, "asymmetry": 0.09, "isotope": "2H", "quadrupole_coupling_size_MHz": 0.199, "highest_NQR_line_MHz": 0.153}, "H8": {"Vzz_1e21_V_per_m2": 2.81, "asymmetry": 0.07, "isotope": "2H", "quadrupole_coupling_size_MHz": 0.194, "highest_NQR_line_MHz": 0.149}, "H9": {"Vzz_1e21_V_per_m2": 2.74, "asymmetry": 0.05, "isotope": "2H", "quadrupole_coupling_size_MHz": 0.189, "highest_NQR_line_MHz": 0.144}, "H10": {"Vzz_1e21_V_per_m2": 2.81, "asymmetry": 0.06, "isotope": "2H", "quadrupole_coupling_size_MHz": 0.194, "highest_NQR_line_MHz": 0.149}, "C1": {"Vzz_1e21_V_per_m2": 2.4, "asymmetry": 0.28}, "C2": {"Vzz_1e21_V_per_m2": 3.08, "asymmetry": 1.0}, "C3": {"Vzz_1e21_V_per_m2": 4.02, "asymmetry": 0.13}, "C4": {"Vzz_1e21_V_per_m2": 4.05, "asymmetry": 0.17}, "C5": {"Vzz_1e21_V_per_m2": 3.31, "asymmetry": 0.74}, "C6": {"Vzz_1e21_V_per_m2": 2.8, "asymmetry": 0.07}, "C7": {"Vzz_1e21_V_per_m2": 2.58, "asymmetry": 0.16}, "C8": {"Vzz_1e21_V_per_m2": 2.57, "asymmetry": 0.28}, "C9": {"Vzz_1e21_V_per_m2": 2.53, "asymmetry": 0.25}, "C10": {"Vzz_1e21_V_per_m2": 3.26, "asymmetry": 0.74}, "C11": {"Vzz_1e21_V_per_m2": 3.99, "asymmetry": 0.07}, "C12": {"Vzz_1e21_V_per_m2": 2.46, "asymmetry": 0.27}, "C13": {"Vzz_1e21_V_per_m2": 3.63, "asymmetry": 0.1}, "C14": {"Vzz_1e21_V_per_m2": 3.15, "asymmetry": 0.95}, "O1": {"Vzz_1e21_V_per_m2": 11.6, "asymmetry": 0.73, "Vzz_axis": "towards a neighbouring C", "isotope": "17O", "quadrupole_coupling_size_MHz": 7.18, "highest_NQR_line_MHz": 1.99}, "O2": {"Vzz_1e21_V_per_m2": -11.2, "asymmetry": 0.92, "Vzz_axis": "at 84° to its shortest bond (to C)", "isotope": "17O", "quadrupole_coupling_size_MHz": 6.91, "highest_NQR_line_MHz": 1.85}, "O3": {"Vzz_1e21_V_per_m2": -11.3, "asymmetry": 0.92, "Vzz_axis": "at 85° to its shortest bond (to C)", "isotope": "17O", "quadrupole_coupling_size_MHz": 6.97, "highest_NQR_line_MHz": 1.87}, "O4": {"Vzz_1e21_V_per_m2": 11.3, "asymmetry": 0.81, "Vzz_axis": "towards a neighbouring C", "isotope": "17O", "quadrupole_coupling_size_MHz": 7.0, "highest_NQR_line_MHz": 1.91}}}, "ground_state": {"method": "r²SCAN+rVV10", "program": "dft", "energy_above_hull_meV_per_atom": 261, "magnetic_order": "none"}, "notes_on_the_results": {"notes": ["By Löwdin's projections, O1's p orbital along the axis of Vzz holds 1.40 electrons, and the two across it 1.71 each on average; O3's p orbital along the axis of Vzz holds 1.79 electrons, and the two across it 1.51 each on average; O4's p orbital along the axis of Vzz holds 1.40 electrons, and the two across it 1.71 each on average. These counts move charge from anions to cations, so they compare only between sites with like neighbours, and to about 0.03 electron. In our tests such counts followed large changes of a gradient, but not always those of about 10%.", "Where the asymmetry is near 1, Vzz's sign and axis say little."]}, "run_times": {"this_property": ["r²SCAN+rVV10 single point with electric field gradients (58 atoms, 75 k-points): 29 s on 16 vCPUs (AMD EPYC).", "r²SCAN+rVV10 single point (58 atoms, 75 k-points): 42 s on 16 vCPUs (AMD EPYC).", "Together these used 19 vCPU-minutes."]}}